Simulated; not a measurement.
{"formula": "NaI", "space_group": "Fm-3m", "property": "the electronic and static permittivities, Born charges and optical vibrations at Γ", "method": {"name": "the dielectric response, starting from the crystal as relaxed in r²SCAN+rVV10", "program": "our DFT code", "run_in": "r²SCAN+rVV10", "as_run": ["Our DFT code calculated the response to a field by perturbation theory in r²SCAN, and the vibrations at Γ from displacements in r²SCAN+rVV10, for the relaxed crystal."], "by_quantity": ["birefringence: r²SCAN, of the electrons alone, at long wavelengths; in size", "electronic permittivity: r²SCAN", "refractive index: r²SCAN, of the electrons alone, at long wavelengths"], "in_general": "Perturbation theory gives the electronic permittivity and, except in most magnets, the Born charges. Where it can't take the ground state's functional, another stands in. Harmonic vibrations give the ions' part. Against measurements, r²SCAN's electronic permittivity was typically 5% off (HSE06's 2%), at worst 31% high or 66% low, and the top frequency 3%. Across 120 crystals, r²SCAN's static permittivity was typically 4% off below 20, and 21% above. Our DFT code gives the electrons' response and force constants. A repeat uses VASP. Our own scripts take slopes where runs give only forces or Berry phases, impose symmetry and sum rules, find the modes, and apply Gonze and Lee's formulas."}, "notes": ["Our DFT code calculated the response to a field by perturbation theory in r²SCAN, and the vibrations at Γ from displacements in r²SCAN+rVV10, for the relaxed crystal."], "values": {"electronic_permittivity": "3.21 (in r²SCAN)", "static_permittivity": 6.5, "refractive_index": "1.791 (in r²SCAN)", "birefringence": "0 (in r²SCAN)", "lowest_optical_vibration_at_Γ_in_cm⁻¹": 126, "highest_vibration_at_Γ_without_the_longitudinal_shift_in_cm⁻¹": 126, "highest_vibration_at_Γ_with_the_longitudinal_shift_in_cm⁻¹": 179}, "structure": {"cell": {"a": 6.397}, "sites": [["Na", "4a", 0, 0, 0], ["I", "4b", 0.5, 0.5, 0.5]], "relaxed_in": "r²SCAN+rVV10", "starting_structure": "a measured one from the Crystallography Open Database"}, "notes_on_the_results": {"notes": ["Electronic permittivity ε∞, with the ions held: 3.21. Well below the gap and above the vibrations, the mean gives a refractive index of 1.791.", "Born charges in e, as means over directions: Na +1.16, I −1.16.", "Static permittivity, with the ions free and the cell held: 6.46. The ions' part comes from the vibration at 126 cm⁻¹, whose kinetic energy is 85% Na and 15% I.", "Optical vibrations at Γ, without the longitudinal shift, in cm⁻¹: 126* (×3). Those marked * are infrared-active. With the field that a long polar wave brings, the highest frequency in any direction is 179 cm⁻¹."]}, "run_times": {"this_calculation": ["Our DFT code, r²SCAN+rVV10 finite-difference Γ-point phonons with their ground state (2 atoms, 5×5×5 k-mesh): 31 s on 4 vCPUs (Intel Xeon).", "Our DFT code, r²SCAN DFPT permittivity and Born charges with their ground state (2 atoms, 5×5×5 k-mesh, 6×6×6 k-mesh for the field's response in a reduced basis, 10×10×10 k-mesh for the sum of the electric susceptibility): 15 s on 4 vCPUs (Intel Xeon).", "Together these used 3.1 vCPU-minutes."]}}